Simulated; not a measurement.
{"formula": "LiUPuSe4", "space_group": "Imma", "property": "orbital make-up of the electronic states", "method": {"name": "r²SCAN+rVV10, with Löwdin's projections of the states", "program": "our DFT code", "known_error": "In our tests on 61 crystals, our DFT code and VASP agreed within 0.05 eV on a centre and 1 point on a share nine times in ten, but another choice of orbitals often changes a share by 10 to 60% of itself, and typically moves a centre by 0.1 eV, or by 0.3 for an early metal's d and 0.7 for a metal's p."}, "notes": ["Our DFT code projects the states on free atoms' orbitals, made orthogonal by Löwdin's method, and our own script averages over energy, so counts and shares are approximate.", "A shell's centre is the mean energy of the middle 80% of its filled states, over all its element's atoms, and its marks are the means around their 10% and 90% points. Its count includes its share of the bonds, so a formally empty shell has one too.", "Energies are from the Fermi level, and states are counted down to −12 eV, or −17 for U 6d, Pu 6d and Se 4p. A shell may have gaps between its marks, so its centre is a mean and needn't be a level. Weight in a distant band can pull a mark far out, and the centre too.", "In reality the 5f states of U and Pu are much changed by spin–orbit coupling and by correlation, which are left out, so their figures are only a rough guide.", "Densities of states are of both spins, and are converged to about 5%, except beside narrow peaks and in dips. Those at the Fermi level are averaged over about 0.1 eV, so beside a steep edge they take in its tail.", "The rest of the states lies in shells that aren't named, such as most elements' outer s, or in no orbital, as between the atoms. Most metals' empty p shells aren't projected on, so their neighbours' counts and shares take in part of that weight.", "The d shells of U and Pu are wide enough to take in part of the neighbours' states, so their weight in the filled states and at the Fermi level can be too high.", "These states are calculated without spin–orbit coupling, which would split Se 4p.", "The remaining notes are on the crystal's structure and ground state.", "A partly filled 5f shell has several states in r²SCAN, and a calculation can end in one that is up to 0.1 eV per atom above the lowest, with another gap and another ranking of the magnetic orders.", "The ground state's moments on uranium and plutonium are the spins alone, without the orbital moments that spin–orbit coupling brings. The real moments on uranium and plutonium, and their order, may be quite different, or they may vanish.", "r²SCAN puts the filled 5f levels of uranium and plutonium too high and the empty ones too low, which can close a gap, and then makes its magnetic order unreliable.", "r²SCAN+rVV10 can give a metal moments that are too large, or that the real one lacks, and can choose the wrong order."], "caution": "The crystal's structure or ground state is in some doubt; see the notes after the results.", "values": {"filled_shells": {"U 6d": {"electrons_per_atom": 2.3, "centre_eV": null, "lower_mark_eV": null, "upper_mark_eV": -2.3}, "U 5f": {"electrons_per_atom": 2.9, "centre_eV": -1.22, "lower_mark_eV": -2.7, "upper_mark_eV": -0.4}, "Pu 6d": {"electrons_per_atom": 2.0, "centre_eV": null, "lower_mark_eV": null, "upper_mark_eV": -2.2}, "Pu 5f": {"electrons_per_atom": 5.3, "centre_eV": -1.16, "lower_mark_eV": -2.4, "upper_mark_eV": -0.4}, "Se 4p": {"electrons_per_atom": 4.5, "centre_eV": -2.92, "lower_mark_eV": -4.1, "upper_mark_eV": -2.0}}, "states_at_the_fermi_level_per_eV_per_atom": 0.14, "mean_states_per_eV_per_atom_in_ranges_from_the_fermi_level": {"−1.5 to 0 eV": 0.66, "−0.3 to 0 eV": 0.12, "0 to 0.3 eV": 0.65, "0 to 1.5 eV": 0.95}, "shares_at_the_fermi_level_percent": {"U 5f": 65, "Pu 5f": 13, "Pu 6d": 8, "Se 4p": 8, "U 6d": 3, "the rest": 2}, "states_at_the_fermi_level_per_eV_per_atom_of_its_element": {"U 6d": 0.028, "U 5f": 0.65, "Pu 6d": 0.084, "Pu 5f": 0.13, "Se 4p": 0.021}}, "structure": {"cell": {"a": 8.336, "b": 8.302, "c": 11.787}, "sites": [["Li", "4e", 0, 0.25, 0.6205], ["U", "4c", 0.25, 0.25, 0.25], ["Pu", "4a", 0, 0, 0], ["Se", "8h", 0, 0.0149, 0.247], ["Se", "8i", 0.2423, 0.25, 0.0103]], "relaxed_in": "r²SCAN+rVV10", "starting_structure": "a calculated one from the Alexandria database"}, "ground_state": {"method": "r²SCAN+rVV10", "program": "our DFT code", "energy_above_hull_meV_per_atom": 58, "magnetic_order": "ferromagnetic", "kind_of_order_is_decided_in_this_method": false}, "notes_on_the_results": {"notes": ["Part of U 6d lies far down, among the s bands, which pull its lower mark down to −13.0 eV, and can pull its centre too, which comes out at −4.48 eV, so neither is given as a value.", "Part of Pu 6d lies far down, among the s bands, which pull its lower mark down to −12.9 eV, and can pull its centre too, which comes out at −4.71 eV, so neither is given as a value.", "Within 1.5 eV of the Fermi level the density of states, per eV and atom and averaged over about 0.1 eV, is highest (2.26) at +1.45 eV. Within 1.5 eV of the Fermi level it is lowest (0.098) at −0.10 eV.", "The remaining notes are on the crystal's structure and ground state.", "The magnetic order is undecided, since the states that were compared may fill their orbitals differently.", "The ground state's bands, in r²SCAN+rVV10, touch or overlap only slightly, and that functional can close a real gap.", "Spin–orbit coupling takes the ground state's density of states at the Fermi level from 0.14 to 0.19 per eV per atom."]}, "run_times": {"this_property": ["Our DFT code, r²SCAN+rVV10 single point with density of states, with its SCF unconverged (14 atoms, 6×6×6 k-mesh, 10×10×10 k-mesh for the density of states, spin-polarised): 2.6 min on 16 vCPUs (AMD EPYC).", "Our DFT code, r²SCAN+rVV10 single point with density of states (14 atoms, 6×6×6 k-mesh, 10×10×10 k-mesh for the density of states, spin-polarised): 9.2 min on 32 vCPUs (AMD EPYC).", "Together these used 5.6 vCPU-hours."]}}